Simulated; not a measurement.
{"formula": "BaPtTeO6", "space_group": "P312", "property": "band gap under pressure", "method": {"name": "r²SCAN, from cells of slightly less and more volume with the shape and atoms relaxed, at 0 K", "program": "dft", "known_error": "In our tests of r²SCAN on nine mostly stiff crystals without moments, the gap's dE/d ln V was on average 1.0 eV from the measured one and its dE/dP 7 meV per GPa, though a soft crystal's error per GPa can be many times that."}, "notes": ["The slopes leave out spin–orbit coupling, which can change them.", "The remaining notes are on the crystal's structure and ground state.", "In our tests on compounds of Rh, Ir, Pd, Pt or Au with oxygen or a halogen, the gap in r²SCAN was typically 30 to 50% narrower than HSE06's, which may itself be too wide.", "With spin–orbit coupling a gap in r²SCAN is usually too narrow, so it needn't be nearer the real one than the gap without."], "structure": {"cell": {"a": 5.255, "c": 5.831}, "sites": [["Ba", "1a", 0, 0, 0], ["Pt", "1d", "1/3", "2/3", 0.5], ["Te", "1f", "2/3", "1/3", 0.5], ["O", "6l", 0.3773, 0.01, 0.6865]], "relaxed_in": "r²SCAN", "starting_structure": "a calculated one, made by putting other elements into a structure from the Materials Project or the Crystallography Open Database and relaxing it with the learned potential PET-OMat"}, "values": {"gap_slope_with_pressure_meV_per_GPa": 27.8, "gap_slope_with_log_volume_eV": -2.7, "least_direct_gap_slope_with_log_volume_eV": -2.97, "hydrostatic_bulk_modulus_GPa": 97.3}, "ground_state": {"method": "r²SCAN", "program": "dft", "energy_above_hull_meV_per_atom": 0, "band_gap_eV": 2.62, "band_gap_with_spin_orbit_eV": 2.47, "magnetic_order": "none"}, "notes_on_the_results": {"notes": ["With 2% less and more volume (steps of 0.02 in ln V), and the shape and atoms relaxed, the pressure changes by +2.04 and −1.85 GPa, which is a bulk modulus of 97.3 GPa. Each 1% of volume changes a by 0.20% and c by 0.60%.", "The r²SCAN gap changes by +55 meV when squeezed and by −54 meV when stretched, so dE/d ln V is −2.70 eV and dE/dP is 27.8 meV per GPa.", "The least direct gap changes by +60 meV when squeezed and by −59 meV when stretched, so its dE/d ln V is −2.97 eV and its dE/dP is 30.5 meV per GPa."]}, "run_times": {"this_property": ["r²SCAN relaxation in a fixed cell, 5 runs (9 atoms, 7×7×7 k-mesh): from 7 s (2 steps) to 13 s (4 steps) on 16 vCPUs (AMD EPYC), summing to 51 s.", "r²SCAN single point with band energies, 3 runs (9 atoms, 81 k-points, bands at 42 k-points): 12 to 14 s each on 4 vCPUs (AMD EPYC), summing to 39 s.", "Together these used 16 vCPU-minutes."]}}